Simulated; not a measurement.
{"formula": "Mg2Rh3Al5", "space_group": "C2/c", "property": "Bader charges", "method": {"name": "r²SCAN, with Bader's analysis of the density", "program": "our DFT code", "known_error": "In our tests on over 100 crystals, our DFT code's and VASP's mean charges of an element differed by 0.01 e in the median, and by about 0.3 e at most, in perchlorates, where our DFT code's match a calculation with all the electrons."}, "notes": ["Sites are numbered by element in the order of the structure's list, and are given only where an element's atoms differ by 0.05 e or more.", "A Bader charge is not an oxidation state: in a salt it's usually smaller, and in an alloy it also counts how the atoms share the space.", "Our own script averages the atoms' charges, and gives any maximum of the density on a bond between two like atoms of a non-metal or metalloid to those atoms.", "Electrons between the atoms, as in an electride, count as an atom's unless the density has a maximum there."], "values": {"mean_charges_e": {"Mg": 1.57, "Rh": -3.3, "Al": 1.35}, "charges_of_unlike_sites_e": {"Rh1": -3.02, "Rh2": -3.45, "Al1": 1.58, "Al2": 1.21, "Al3": 1.39}, "mean_basin_volumes_Å3": {"Mg": 5.9, "Rh": 31.0, "Al": 9.9}}, "structure": {"cell": {"a": 9.458, "b": 12.195, "c": 5.396, "beta": 97.97}, "sites": [["Mg", "8f", 0.1204, 0.2286, 0.1062], ["Rh", "4e", 0, 0.4794, 0.25], ["Rh", "8f", 0.148, 0.1429, 0.5978], ["Al", "4e", 0, 0.0155, 0.25], ["Al", "8f", 0.1184, 0.3475, 0.5923], ["Al", "8f", 0.2281, 0.4606, 0.0348]], "relaxed_in": "r²SCAN", "starting_structure": "a calculated one from the Alexandria database"}, "ground_state": {"method": "r²SCAN", "program": "our DFT code", "energy_above_hull_meV_per_atom": 97, "magnetic_order": "none"}, "run_times": {"this_property": ["Our DFT code, r²SCAN single point with Bader charges (20 atoms, 324 k-points): 27 s on 16 vCPUs (AMD EPYC)."]}}